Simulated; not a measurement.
{"formula": "BaCN2", "space_group": "R-3m", "property": "effective masses", "method": {"name": "r²SCAN without spin–orbit coupling or phonons, as the bare bands' conductivity masses, averaged over each edge's carriers at 300 K", "program": "The DFT code and BoltzTraP2 26.3.1", "known_error": "In our tests against HSE06 with spin–orbit coupling, r²SCAN's mean masses were 8% off for the electrons of 12 semiconductors and 13% off for the holes of nine, which were mostly too light."}, "notes": ["A carrier's mass is the harmonic mean over directions.", "The distance to the next band is the least at one k-point, among the states within 0.1 eV of the edge.", "Coordinates of k are in the reciprocal axes of the conventional cell.", "The remaining notes are on the crystal's structure and ground state.", "The gap in r²SCAN is typically 20 to 30% too narrow, by our tests."], "structure": {"cell": {"a": 4.304, "c": 15.31}, "sites": [["Ba", "3a", 0, 0, 0], ["C", "3b", 0, 0, 0.5], ["N", "6c", 0, 0, 0.4195]], "relaxed_in": "r²SCAN", "starting_structure": "a calculated one from the Materials Project"}, "values": {"electron_mass_mₑ": 0.59, "electron_masses_by_direction_mₑ": {"in the ab plane": 0.58, "along c": 0.61}, "electron_density_of_states_mass_mₑ": 0.58, "effective_density_of_conduction_states_at_300_K_per_cm3": 1.1e+19, "conduction_bottom_at": "Γ", "distance_to_the_next_conduction_band_eV": 2.54, "hole_mass_mₑ": 1.3, "hole_masses_by_direction_mₑ": {"in the ab plane": 1.9, "along c": 0.82}, "hole_density_of_states_mass_mₑ": 5.2, "effective_density_of_valence_states_at_300_K_per_cm3": 2.9e+20, "valence_top_at": "zone-boundary point k = (0, 0, 1.5)", "distance_to_the_next_valence_band_eV": 0.0}, "ground_state": {"method": "r²SCAN", "program": "dft", "energy_above_hull_meV_per_atom": 10, "magnetic_order": "none"}, "notes_on_the_results": {"notes": ["Two bands meet at the valence top, to within 5 meV.", "The remaining notes are on the crystal's structure and ground state.", "The crystal lies 10 meV per atom above another structure of this formula, one from our own calculations in space group I4/mcm."]}, "run_times": {"this_property": ["r²SCAN single point with band energies, 6 runs (4 atoms, 128 k-points): from 6 s (bands at 72 k-points) to 9 s (bands at 320 k-points) on 4 vCPUs (AMD EPYC), summing to 45 s.", "BoltzTraP2, band interpolation and Boltzmann transport (4 atoms, 3 bands, 614 irreducible k-points): 35 s on 4 vCPUs (Intel Xeon).", "Together these used 5.3 vCPU-minutes."]}}